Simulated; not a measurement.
{"formula": "Li4Au5", "space_group": "I4/mmm", "property": "orbital make-up of the electronic states", "method": {"name": "r²SCAN, with Löwdin's projections of the states", "program": "our DFT code", "known_error": "In our tests on 61 crystals, our DFT code and VASP agreed within 0.05 eV on a centre and 1 point on a share nine times in ten, but another choice of orbitals often changes a share by 10 to 60% of itself, and typically moves a centre by 0.1 eV, or by 0.3 for an early metal's d and 0.7 for a metal's p."}, "notes": ["Our DFT code projects the states on free atoms' orbitals, made orthogonal by Löwdin's method, and our own script averages over energy, so counts and shares are approximate.", "A shell's centre is the mean energy of the middle 80% of its filled states, over all its element's atoms, and its marks are the means around their 10% and 90% points. Its count includes its share of the bonds, so a formally empty shell has one too.", "Energies are from the Fermi level, and states are counted down to −12 eV. A shell may have gaps between its marks, so its centre is a mean and needn't be a level. Weight in a distant band can pull a mark far out, and the centre too.", "Densities of states are of both spins, and are converged to about 5%, except beside narrow peaks and in dips. Those at the Fermi level are averaged over about 0.1 eV, so beside a steep edge they take in its tail.", "These states are calculated without spin–orbit coupling, which would split Au 5d."], "caution": "Some of these results are doubtful; see the notes after them.", "structure": {"cell": {"a": 8.365, "c": 4.043}, "sites": [["Li", "8h", 0.3325, 0.3325, 0], ["Au", "2a", 0, 0, 0], ["Au", "8i", 0.326, 0, 0]], "relaxed_in": "r²SCAN", "starting_structure": "a calculated one from the Alexandria database"}, "values": {"filled_shells": {"Au 5d": {"electrons_per_atom": 9.8, "centre_eV": -4.59, "lower_mark_eV": -6.1, "upper_mark_eV": -3.0}}, "states_at_the_fermi_level_per_eV_per_atom": 0.18, "mean_states_per_eV_per_atom_in_ranges_from_the_fermi_level": {"−1.5 to 0 eV": 0.19, "−0.3 to 0 eV": 0.19, "0 to 0.3 eV": 0.2, "0 to 1.5 eV": 0.27}, "shares_at_the_fermi_level_percent": {"Au 5d": 13, "the rest": 87}, "states_at_the_fermi_level_per_eV_per_atom_of_its_element": {"Au 5d": 0.042}}, "ground_state": {"method": "r²SCAN", "program": "our DFT code", "energy_above_hull_meV_per_atom": 17, "magnetic_order": "none"}, "notes_on_the_results": {"notes": ["Within 1.5 eV of the Fermi level the density of states, per eV and atom and averaged over about 0.1 eV, is highest (0.34) at +0.95 eV. Within 1.5 eV of the Fermi level it is lowest (0.15) at −1.00 eV.", "The rest of the states lies in shells that aren't named, such as most elements' outer s, or in no orbital, as between the atoms. At the Fermi level it is so large that the named shells are a poor description. Most metals' empty p shells aren't projected on, so their neighbours' counts and shares take in part of that weight."]}, "run_times": {"this_property": ["Our DFT code, r²SCAN single point with density of states (9 atoms, 10×10×10 k-mesh, 18×18×18 k-mesh for the density of states): 33 s on 16 vCPUs (Intel Xeon)."]}}